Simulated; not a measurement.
{"material": "MoSSe on WSi₂N₄", "family": "stacked monolayers of unlike semiconductors", "design": {"first": "WSi2N4", "second": "MoSSe"}, "what": "The band offsets of one monolayer on another. The barrier for an electron is the second sheet's conduction edge less the first's, and for a hole the first's valence edge less the second's. Where a sheet's two faces are of different elements, the one named last faces the other sheet. A polar sheet's free structure may be given either way up. No sheet's stability was tested. Structures are Cartesian, in Å.", "method": "Each free sheet is relaxed in r²SCAN+rVV10 within its structure type, after a rough relaxation in PBEsol. Its band edges against the vacuum are HSE06's, with r²SCAN's shift by spin–orbit coupling. A slightly strained common cell, relaxed in r²SCAN+rVV10, adds the dipole that joining makes. It stands for a twisted or incommensurate stack, on which the spacing and binding depend. The sheets' mixing of states and screening of each other are left out, as are excitons, and an alloy is one ordered cell. All is in VASP, without spin polarisation.", "check_against_measurements": {"summary": "No barrier for electrons was scored against a measurement in this family. Five between dichalcogenides of Mo, W or Pt were missed by 0.07 eV on average (Baranowski 2017, Li 2021, Catanzaro 2023, Zhao 2024, Zhang 2025). The one that was found for another sheet, from MoS₂ into BN, is converted from two measurements for holes that disagree (Xing 2020, Huberich 2026), and the calculation is 1.3 eV under their mean. The barrier for holes failed its check, mostly through doubtful measurements that it missed by up to 2.8 eV, as from WSe₂ into SnS₂ (Zribi 2019). It was 0.4 to 0.5 eV too small into BN from three dichalcogenides (Ulstrup 2019, Sushko 2020, Magorrian 2022), and 0.4 too large from MoSe₂ into PbI₂ (Xiao 2020). From WS₂ into GaS it is 0.97 eV, against 0.58 for stoichiometric GaS and 0.92 for a sulphur-poor film (Lu 2021). The least change below is a guess from those misses. No binding energy was checked.", "properties": {"barrier for electrons": {"bar": "unchecked", "least_change_taken_as_resolved": "0.6 eV"}}, "failed": {"barrier for holes": "an error in a change of 1.12 eV, against a bar of 0.35 and 1.07 for predicting no change, mostly through three doubtful measurements among nine"}}, "caution": "Some of these results are doubtful; see the notes after them.", "first": {"name": "WSi2N4", "formula": "WSi2N4", "structure_type": "seven planes, like MoSi₂N₄", "edges_against_the_facing_vacuum_eV": {"r2SCAN": {"valence": -5.199, "conduction": -2.913}, "HSE06": {"valence": -5.583, "conduction": -2.824}, "HSE06_with_spin_orbit_shift": {"valence": -5.598, "conduction": -2.868}}, "edges_in_this_cell's_zone": ["Γ", "K"], "gap_eV": 2.73, "least_direct_gap_eV": 2.76, "vacuum_rise_from_far_to_facing_side_eV": 0.0, "before_relaxing": {"symbols": ["N", "Si", "N", "W", "N", "Si", "N"], "cell": [[2.9484, 0.0, 0.0], [-1.4742, 2.553389, 0.0], [0.0, 0.0, 21.318539]], "positions": [[1.4742, 0.85113, 7.0], [0.0, 1.70226, 7.643982], [0.0, 1.70226, 9.463982], [0.0, 0.0, 10.659269], [0.0, 1.70226, 11.854557], [0.0, 1.70226, 13.674557], [1.4742, 0.85113, 14.318539]]}, "relaxed": {"symbols": ["N", "Si", "N", "W", "N", "Si", "N"], "cell": [[2.895136, 0.0, 0.0], [-1.447568, 2.507261, 0.0], [0.0, 0.0, 20.969224]], "positions": [[1.447568, 0.835754, 7.0], [0.0, 1.671507, 7.492922], [0.0, 1.671507, 9.227917], [0.0, -0.0, 10.484612], [0.0, 1.671507, 11.741307], [0.0, 1.671507, 13.476302], [1.447568, 0.835754, 13.969224]]}}, "second": {"name": "MoSSe", "formula": "MoSeS", "structure_type": "trigonal prisms, like MoS₂", "edges_against_the_facing_vacuum_eV": {"r2SCAN": {"valence": -5.475, "conduction": -3.816}, "HSE06": {"valence": -5.696, "conduction": -3.662}, "HSE06_with_spin_orbit_shift": {"valence": -5.606, "conduction": -3.668}}, "edges_in_this_cell's_zone": ["K", "K"], "gap_eV": 1.938, "least_direct_gap_eV": 1.938, "vacuum_rise_from_far_to_facing_side_eV": -0.748, "before_relaxing": {"symbols": ["S", "Mo", "Se"], "cell": [[3.1571, 0.0, 0.0], [-1.57855, 2.734129, 0.0], [0.0, 0.0, 17.374148]], "positions": [[-0.0, 1.822753, 7.0], [0.0, 0.0, 8.576602], [-0.0, 1.822753, 10.374148]]}, "relaxed": {"symbols": ["S", "Mo", "Se"], "cell": [[3.239897, 0.0, 0.0], [-1.619949, 2.805833, 0.0], [0.0, 0.0, 17.215508]], "positions": [[-0.0, 1.870555, 7.0], [-0.0, 0.0, 8.522285], [-0.0, 1.870555, 10.215508]]}}, "alignment": "type I, with both carriers lowest in MoSSe", "barriers_from_first_into_second_eV": {"electron": -0.654, "hole": -0.138}, "stack": {"principal_strains": [[-0.0153, -0.0153], [0.016, 0.016]], "spacing_A": 3.4, "rigid_binding_meV_per_A2": 19.16, "rise_of_second_sheet_by_the_dipole_eV": 0.146, "before_relaxing": {"symbols": ["N", "Si", "N", "W", "N", "Si", "N", "N", "Si", "N", "W", "N", "Si", "N", "N", "Si", "N", "W", "N", "Si", "N", "N", "Si", "N", "W", "N", "Si", "N", "S", "Mo", "Se", "S", "Mo", "Se", "S", "Mo", "Se"], "cell": [[5.701668, 0.0, 0.0], [-2.850834, 4.93779, 0.0], [0.0, 0.0, 27.316732]], "positions": [[1.425417, 0.822965, 7.0], [-0.0, 1.64593, 7.492922], [-0.0, 1.64593, 9.227917], [0.0, 0.0, 10.484612], [-0.0, 1.64593, 11.741307], [-0.0, 1.64593, 13.476302], [1.425417, 0.822965, 13.969224], [-0.0, 3.29186, 7.0], [-1.425417, 4.114824, 7.492922], [-1.425417, 4.114824, 9.227917], [-1.425417, 2.468895, 10.484612], [-1.425417, 4.114824, 11.741307], [-1.425417, 4.114824, 13.476302], [-0.0, 3.29186, 13.969224], [4.276251, 0.822965, 7.0], [2.850834, 1.64593, 7.492922], [2.850834, 1.64593, 9.227917], [2.850834, 0.0, 10.484612], [2.850834, 1.64593, 11.741307], [2.850834, 1.64593, 13.476302], [4.276251, 0.822965, 13.969224], [2.850834, 3.29186, 7.0], [1.425417, 4.114824, 7.492922], [1.425417, 4.114824, 9.227917], [1.425417, 2.468895, 10.484612], [1.425417, 4.114824, 11.741307], [1.425417, 4.114824, 13.476302], [2.850834, 3.29186, 13.969224], [2.210556, 0.17, 20.316732], [3.160834, 1.81593, 18.794447], [2.210556, 0.17, 17.101224], [-0.640278, 1.81593, 20.316732], [0.31, 3.46186, 18.794447], [-0.640278, 1.81593, 17.101224], [2.210556, 3.46186, 20.316732], [0.31, 0.17, 18.794447], [2.210556, 3.46186, 17.101224]]}, "relaxed": {"symbols": ["N", "Si", "N", "W", "N", "Si", "N", "N", "Si", "N", "W", "N", "Si", "N", "N", "Si", "N", "W", "N", "Si", "N", "N", "Si", "N", "W", "N", "Si", "N", "S", "Mo", "Se", "S", "Mo", "Se", "S", "Mo", "Se"], "cell": [[5.701668, 0.0, 0.0], [-2.850834, 4.93779, 0.0], [0.0, 0.0, 27.591075]], "positions": [[1.425197, 0.822975, 7.0], [-0.000207, 1.64591, 7.507548], [-0.000291, 1.645898, 9.238331], [-0.000207, 0.000104, 10.506024], [-0.001155, 1.64652, 11.774611], [-0.001645, 1.646563, 13.503658], [1.423501, 0.824505, 14.00971], [-0.000212, 3.291868, 7.000295], [-1.42566, 4.114856, 7.507536], [-1.425738, 4.114919, 9.23821], [-1.425713, 2.469003, 10.505624], [-1.424524, 4.115314, 11.773535], [-1.424738, 4.115695, 13.501642], [0.000473, 3.292769, 14.013902], [4.276045, 0.822965, 7.000043], [2.850612, 1.645948, 7.507459], [2.850557, 1.645997, 9.238133], [2.85078, -2e-05, 10.505253], [2.850621, 1.645284, 11.773179], [2.850447, 1.645456, 13.500928], [4.274653, 0.821315, 14.011528], [2.850628, 3.291875, 7.000129], [1.425239, 4.114835, 7.50755], [1.425379, 4.114771, 9.238261], [1.425071, 2.468813, 10.505829], [1.424948, 4.114658, 11.773884], [1.425825, 4.114201, 13.502326], [2.853178, 3.29108, 14.006022], [2.21249, 0.17104, 20.590956], [3.161463, 1.815477, 19.083869], [2.212338, 0.166264, 17.409492], [-0.638457, 1.815159, 20.590986], [0.310025, 3.461491, 19.088091], [-0.638503, 1.818119, 17.408671], [2.21368, 3.461821, 20.591075], [0.310651, 0.170074, 19.084497], [2.204923, 3.46297, 17.411405]]}}, "notes_on_the_results": {"warnings": ["One barrier is too near zero for this method to settle the type of alignment."]}, "run_times": ["r²SCAN+rVV10 relaxation of a free sheet in VASP, on 11×11 k-points (7 atoms): 219 s on 16 vCPUs (AMD EPYC).", "r²SCAN and HSE06 bands of a free sheet in VASP, on 18×18 k-points, 2 runs (3 to 7 atoms): 279 to 476 s each on 16 vCPUs (Intel Xeon).", "r²SCAN bands of a free sheet with spin–orbit coupling in VASP, on 36×36 k-points, 2 runs (3 to 7 atoms): 435 to 925 s each on 16 vCPUs (AMD EPYC, Intel Xeon).", "r²SCAN+rVV10 relaxation of a free sheet in VASP, on 10×10 k-points (3 atoms): 259 s on 16 vCPUs (AMD EPYC).", "r²SCAN+rVV10 search for the stack's spacing in VASP, on 4×4 k-points (37 atoms): 563 s on 16 vCPUs (Intel Xeon).", "r²SCAN+rVV10 relaxation of the stack in VASP, on 4×4 k-points (37 atoms): 825 s on 16 vCPUs (AMD EPYC).", "r²SCAN+rVV10 energy and dipole of the stack in VASP, on 4×4 k-points (37 atoms): 280 s on 16 vCPUs (AMD EPYC).", "r²SCAN+rVV10 energy and dipole of the stack's lower sheet in VASP, on 4×4 k-points (28 atoms): 255 s on 16 vCPUs (AMD EPYC).", "r²SCAN+rVV10 energy and dipole of the stack's upper sheet in VASP, on 4×4 k-points (9 atoms): 146 s on 16 vCPUs (AMD EPYC)."]}